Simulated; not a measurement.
{"formula": "TiFe6Ge", "space_group": "P4/mmm", "property": "Bader charges", "method": {"name": "r²SCAN, with Bader's analysis of the density", "program": "our DFT code", "known_error": "In our tests on over 100 crystals, our DFT code's and VASP's mean charges of an element differed by 0.01 e in the median, and by about 0.3 e at most, in perchlorates, where our DFT code's match a calculation with all the electrons."}, "notes": ["Sites are numbered by element in the order of the structure's list, and are given only where an element's atoms differ by 0.05 e or more.", "A Bader charge is not an oxidation state: in a salt it's usually smaller, and in an alloy it also counts how the atoms share the space.", "Our own script averages the atoms' charges, and gives any maximum of the density on a bond between two like atoms of a non-metal or metalloid to those atoms.", "Electrons between the atoms, as in an electride, count as an atom's unless the density has a maximum there.", "The remaining notes are on the crystal's structure and ground state.", "r²SCAN puts the magnetic metals Cr, Fe and Co too low in energy beside many of their compounds, so one that has been made can seem unstable, most of all where that element is among its competing phases.", "r²SCAN can give a metal moments that are too large, or that the real one lacks, and can choose the wrong order."], "structure": {"cell": {"a": 4.131, "c": 5.777}, "sites": [["Ti", "1a", 0, 0, 0], ["Fe", "1b", 0, 0, 0.5], ["Fe", "1c", 0.5, 0.5, 0], ["Fe", "4i", 0, 0.5, 0.2515], ["Ge", "1d", 0.5, 0.5, 0.5]], "relaxed_in": "r²SCAN", "starting_structure": "a calculated one from the Open Quantum Materials Database"}, "values": {"mean_charges_e": {"Ti": 1.26, "Fe": -0.14, "Ge": -0.43}, "charges_of_unlike_sites_e": {"Fe1": 0.03, "Fe2": -0.13, "Fe3": -0.18}, "mean_basin_volumes_Å3": {"Ti": 9.4, "Fe": 12.4, "Ge": 15.0}}, "ground_state": {"method": "r²SCAN", "program": "our DFT code", "energy_above_hull_meV_per_atom": 96, "magnetic_order": "ferrimagnetic"}, "run_times": {"this_property": ["Our DFT code, r²SCAN single point with Bader charges (8 atoms, 864 k-points, spin-polarised): 3.1 min on 4 vCPUs (Intel Xeon)."]}}